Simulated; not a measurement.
{"formula": "C8H14CuN4O6", "space_group": "P2_1", "property": "band gap", "method": {"name": "HSE06, without phonons or spin–orbit coupling", "program": "dft", "known_error": "In our tests on nine magnetic oxides of copper, HSE06's gap was always wider than the measured one, by 1.4 eV on average."}, "notes": ["The least direct gap is taken within one spin.", "Excitations within a partly filled d shell can absorb light far below this gap.", "Coordinates of k are in the reciprocal axes of the conventional cell.", "The remaining notes are on the crystal's structure and ground state.", "r²SCAN binds monovalent Cu in oxides too weakly against divalent Cu and the metal, by about 0.1 eV for each Cu atom in our test against measurement. So it makes Cu₂O unstable against CuO and Cu, though the real one is stable.", "r²SCAN+rVV10 can choose the wrong magnetic order, or give one to a crystal that really has none."], "caution": "The crystal's structure or ground state is in some doubt; see the notes after the results.", "structure": {"cell": {"a": 4.94, "b": 18.733, "c": 6.021, "beta": 98.44}, "sites": [["Cu", "2a", 0.1844, 0.0039, 0.2435], ["C", "2a", 0.0317, 0.872, 0.0622], ["C", "2a", 0.079, 0.6184, 0.1214], ["C", "2a", 0.0669, 0.1276, 0.4948], ["C", "2a", 0.1532, 0.1351, 0.7492], ["C", "2a", 0.2013, 0.9056, 0.8975], ["C", "2a", 0.3146, 0.1424, 0.3761], ["C", "2a", 0.3368, 0.8516, 0.7636], ["C", "2a", 0.4862, 0.8866, 0.5899], ["O", "2a", 0.0237, 0.4146, 0.7818], ["O", "2a", 0.0559, 0.3104, 0.9597], ["O", "2a", 0.1629, 0.5559, 0.1126], ["O", "2a", 0.3872, 0.0926, 0.2498], ["O", "2a", 0.4379, 0.1997, 0.4035], ["O", "2a", 0.4808, 0.9525, 0.5593], ["N", "2a", 0.0489, 0.5563, 0.5701], ["N", "2a", 0.1851, 0.6725, 0.0188], ["N", "2a", 0.3773, 0.3422, 0.526], ["N", "2a", 0.39, 0.9573, 0.0236], ["H", "2a", 0.0867, 0.6685, 0.5599], ["H", "2a", 0.0905, 0.5297, 0.4307], ["H", "2a", 0.1098, 0.7231, 1.0225], ["H", "2a", 0.0548, 0.9374, 0.7835], ["H", "2a", 0.2359, 0.5628, 0.6661], ["H", "2a", 0.1814, 0.8154, 0.6782], ["H", "2a", 0.2306, 0.1891, 0.7836], ["H", "2a", 0.2487, 0.363, 0.627], ["H", "2a", 0.34, 0.6623, 0.9299], ["H", "2a", 0.3184, 0.0974, 0.8045], ["H", "2a", 0.3763, 0.2888, 0.4933], ["H", "2a", 0.4708, 0.9905, 0.9159], ["H", "2a", 0.4458, 0.4319, 0.8877], ["H", "2a", 0.4819, 0.8183, 0.8731]], "relaxed_in": "r²SCAN+rVV10", "starting_structure": "a measured one from the Crystallography Open Database"}, "values": {"band_gap_eV": 4.17, "gap_type": "between opposite spins", "valence_top_at": "Γ", "conduction_bottom_at": "zone-boundary point k = (0.5, 0, −0.5)", "least_direct_gap_eV": 4.71, "least_direct_gap_at": "zone-boundary point k = (0.5, 0, 0)", "sizes_of_the_largest_moments_within_atomic_spheres_μB": {"Cu": 0.73}}, "ground_state": {"method": "r²SCAN+rVV10", "program": "dft", "energy_above_hull_meV_per_atom": 117, "band_gap_eV": 1.86, "magnetic_order": "ferromagnetic", "kind_of_order_is_decided_in_this_method": false}, "notes_on_the_results": {"notes": ["The valence top is in the majority spin, and the conduction bottom in the other.", "The remaining notes are on the crystal's structure and ground state.", "Its volume ends 5% smaller than in the measured structure from which it began. The calculation leaves out thermal and zero-point expansion.", "The magnetic order is undecided, since the lowest states are too close to rank with confidence."]}, "run_times": {"this_property": ["HSE06 single point with band energies (66 atoms, 18 k-points, bands at 6 k-points, spin-polarised): 94 s on 32 vCPUs (AMD EPYC)."]}}